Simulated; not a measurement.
{"formula": "Cu2Cd0.75Zn0.25GeS4", "space_group": "Pmn2_1", "property": "random alloy", "of": {"alloy": "Cu2Cd1-xZnxGeS4", "x": 0.25}, "method": {"name": "r²SCAN on a special quasirandom cell of 128 atoms, at 0 K and without the entropy of mixing; the gap is HSE06's without spin–orbit coupling, self-consistent on one k-point, plus what a dense mesh adds in the end members, and with degenerate band edges averaged", "program": "The DFT code, and icet 4.0 for the arrangement", "known_error": "In our tests on 80 compounds of Cu or Ag, HSE06 missed the measured gap by 0.35 eV on average, and was usually too narrow."}, "notes": ["In our tests two codes' mixing energies differed by up to 1.3 meV per atom, which here would be 0.06 eV in the interaction parameter.", "The cell holds only 4 Zn atoms, so it is a rough stand-in for a random alloy, above all for the bowing.", "The distances are means over each shared site's 4 nearest atoms."], "structure": {"cell": {"a": 7.626, "b": 6.524, "c": 6.262}, "sites": [["Cu", "4b", 0.2492, 0.1716, 0], [{"Cd": 0.75, "Zn": 0.25}, "2a", 0, 0.3428, 0.4963], ["Ge", "2a", 0, 0.675, 0.9947], ["S", "2a", 0, 0.3442, 0.8949], ["S", "2a", 0, 0.698, 0.3534], ["S", "4b", 0.2336, 0.8432, 0.8643]], "relaxed_in": "r²SCAN", "starting_structure": "one between the relaxed Cu2CdGeS4 and Cu2ZnGeS4, both begun in the structure of Cu2CdGeS4, which is a measured one from the Crystallography Open Database"}, "values": {"band_gap_eV": 1.7, "band_gap_with_spin_orbit_eV": 1.69, "gap_type": "direct", "valence_top_at": "Γ", "conduction_bottom_at": "Γ", "bowing_at_this_x_eV": 0.0, "end_members_gaps_in_this_structure_eV": {"Cu2CdGeS4": 1.68, "Cu2ZnGeS4": 1.77}, "mixing_energy_meV_per_atom": 2.4, "interaction_parameter_eV_per_shared_site": 0.101, "formation_energy_eV_per_atom": -0.528, "density_g_per_cm3": 4.57, "volume_Å3_per_atom": 19.47, "volume_above_vegards_law_percent": 0.0, "mean_nearest_neighbour_distances_Å": {"Cd–S": 2.54, "Zn–S": 2.37}}, "ground_state": {"method": "r²SCAN", "program": "dft", "energy_above_hull_meV_per_atom": 4}, "notes_on_the_results": {"notes": ["The structure is the supercell's average, in Cu2CdGeS4's symmetry, and the atoms lie up to 0.15 Å from its sites. A learned potential took the relaxation's first steps, and DFT finished it.", "The formation energy is relative to fcc Cu, hcp Cd, hcp Zn, diamond Ge and orthorhombic S₈."]}, "run_times": {"this_property": ["r²SCAN single point (16 atoms, 36 k-points, spin-polarised): 7 s on 16 vCPUs (AMD EPYC).", "r²SCAN single point, 2 runs (16 atoms): 37 s (120 k-points) and 46 s (128 k-points) on 4 vCPUs (Intel Xeon 6975P-C).", "r²SCAN relaxation (16 atoms, 72 k-points, 4 steps): 25 s on 4 vCPUs (AMD EPYC 9R45).", "r²SCAN single point with band energies, 2 runs (16 atoms, 72 k-points): 19 s (bands at 4 k-points) and 41 s (bands at 95 k-points) on 4 vCPUs (AMD EPYC 9R45).", "The learned potential PET-MAD, first guess at the structure, which DFT may not use (16 atoms): 10 s on 4 vCPUs (AMD EPYC).", "r²SCAN single point, 7 runs (16 atoms): from 47 s (36 k-points, spin-polarised) to 65 s (192 k-points) on 4 vCPUs (Intel Xeon), summing to 6.5 min.", "r²SCAN relaxation, 2 runs (4 steps): 25 s (16 atoms, 72 k-points) and 2.9 min (128 atoms, 2×2×2 k-mesh) on 16 vCPUs.", "r²SCAN relaxation, 2 runs (16 atoms): 27 s (24 k-points, 5 steps) and 29 s (36 k-points, 2 steps) on 4 vCPUs (Intel Xeon).", "r²SCAN single point with band energies, 2 runs: 23 s (16 atoms, 96 k-points, bands at 95 k-points) and 49 s (128 atoms, 1 k-point, bands at 1 k-point) on 16 vCPUs (Intel Xeon).", "r²SCAN single point with band energies, 3 runs (16 atoms): from 26 s (8 k-points, bands at 3 k-points) to 44 s (96 k-points, bands at 4 k-points) on 4 vCPUs (Intel Xeon), summing to 97 s.", "The learned potential PET-MAD, relaxations of the shaken end members, with the choice of their supercell (128 atoms): 41 s on 4 vCPUs (AMD EPYC).", "HSE06 single point with band energies, 4 runs (16 atoms, bands at 3 k-points): from 46 s (8 k-points) to 69 s (54 k-points) on 16 vCPUs (Intel Xeon), summing to 3.8 min.", "icet and the learned potential PET-MAD, search for a special quasirandom structure, and its relaxation to start DFT from (128 atoms): 35 s on 4 vCPUs (AMD EPYC).", "r²SCAN+SOC single point with band energies, 2 runs (16 atoms, 8 k-points, bands at 3 k-points): 73 to 83 s each on 4 vCPUs (Intel Xeon).", "HSE06 single point with unfolded bands (128 atoms, 1 k-point, bands at 1 k-point): 36 min on 32 vCPUs (Intel Xeon).", "Together these used 23 vCPU-hours.", "Its runs, timed or not, include those on its pure end members."]}}